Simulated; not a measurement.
{"formula": "BaAlBi2", "space_group": "P4/nmm", "property": "relaxed structure and formation energy", "method": {"name": "r²SCAN+rVV10", "program": "dft"}, "notes": ["A learned potential took the relaxation's first steps, and DFT finished it. No distortion of lower symmetry was looked for, except any that an order of spins or orbitals brings, so the crystal may be unstable against one.", "The hull is built from a list of measured and predicted phases of these elements, in the same method. Most of those were relaxed by a learned potential and then loosely by DFT, which in a few left the potential's cell as it was.", "Without spin–orbit coupling, which lowers free atoms of Tl, Pb, Bi and Po, the cohesive energy is too high.", "The states at the Fermi level are averaged over about 0.1 eV.", "A label such as Bi1 counts that element's sites, in the structure's order.", "The formation energy is relative to bcc Ba, fcc Al and rhombohedral Bi.", "Our list of phases has no other structure of this formula, so none was compared."], "structure": {"origin_choice": 2, "cell": {"a": 5.067, "c": 10.813}, "sites": [["Ba", "2c", 0.25, 0.25, 0.3], ["Al", "2c", 0.25, 0.25, 0.8643], ["Bi", "2a", 0.75, 0.25, 0], ["Bi", "2c", 0.25, 0.25, 0.6234]], "relaxed_in": "r²SCAN+rVV10", "before_relaxation": {"source": "a calculated one from the Alexandria database", "space_group": "P4/nmm", "origin_choice": 2, "cell": {"a": 5.117, "c": 11.048}, "sites": [["Ba", "2c", 0.25, 0.25, 0.2995], ["Al", "2c", 0.25, 0.25, 0.8618], ["Bi", "2a", 0.75, 0.25, 0], ["Bi", "2c", 0.25, 0.25, 0.6221]]}}, "values": {"formation_energy_eV_per_atom": -0.515, "energy_above_hull_meV_per_atom": 98, "cohesive_energy_eV_per_atom": 3.28, "band_gap_eV": 0.0, "states_at_fermi_level_per_eV_per_atom": 0.41, "unenhanced_sommerfeld_coefficient_mJ_per_K2_per_mol_of_atoms": 0.97, "density_g_per_cm3": 6.97, "volume_Å3_per_atom": 34.7, "magnetic_order": "none", "formation_energy_with_spin_orbit_eV_per_atom": -0.513, "band_gap_with_spin_orbit_eV": 0.0, "states_at_fermi_level_with_spin_orbit_per_eV_per_atom": 0.39, "dimensions_of_bonding": 3, "is_polar": false, "nearest_neighbours_Å": {"Al–Bi": 2.6, "Ba–Bi": 3.5}, "neighbours": {"Ba": "9 Bi (1 at 3.50, 4 at 3.68 and 4 at 4.12 Å) and 4 Al at 4.00 Å", "Al": "5 Bi (1 at 2.60 and 4 at 2.93 Å) and 4 Ba at 4.00 Å", "Bi1": "4 Al at 2.93 Å, 4 Bi at 3.58 Å and 4 Ba at 4.12 Å [distorted cuboctahedron]", "Bi2": "1 Al at 2.60 Å and 5 Ba (1 at 3.50 and 4 at 3.68 Å)"}, "lowest_mixture_of_other_formulas": [{"formula": "BaBi2", "space_group": "P2_1/m", "share_of_atoms": 0.75, "formation_energy_eV_per_atom": -0.817, "structure_is_by_analogy": true}, {"formula": "Al", "share_of_atoms": 0.25}], "energy_above_that_mixture_meV_per_atom": 98}, "notes_on_the_results": {"notes": ["The values with spin–orbit coupling rest on a further run, with no atom moved. All the others leave it out. The coupling's change in the states at the Fermi level is only rough, above all near a band's edge, since its tetrahedra aren't corrected for the bands' curvature.", "No moments survive from a start with parallel spins."], "on_the_method": {"known_error": "On compounds with a large volume per atom in our tests, it missed measured formation enthalpies by 0.06 eV per atom and volumes by 1.7% on average. Its competing phases and elements may have used any of our builds. Put on one zero, their energies agreed within 0.13 meV per atom in nine of ten, but about one magnetic run in fifty ended in another state."}}, "run_times": {"relaxation_and_ground_state": ["The learned potential PET-MAD, first guess at the structure, which DFT may not use (8 atoms): 12 s on 4 vCPUs (Intel Xeon).", "r²SCAN+rVV10 single point, 4 runs (8 atoms): from 11 s (128 k-points, light settings) to 19 s (294 k-points) on 4 vCPUs (Intel Xeon), summing to 60 s.", "r²SCAN+rVV10 relaxation (8 atoms, 128 k-points, 7 steps): 10 s on 16 vCPUs (Intel Xeon).", "r²SCAN+rVV10 single point with band energies (8 atoms, 192 k-points, bands at 102 k-points): 7 s on 16 vCPUs (Intel Xeon).", "r²SCAN+rVV10 single point with density of states (8 atoms, 64 k-points, 512-point k-mesh for the density of states): 17 s on 4 vCPUs (Intel Xeon).", "r²SCAN+rVV10+SOC single point with density of states (8 atoms, 64 k-points, 512-point k-mesh for the density of states): 19 s on 16 vCPUs (Intel Xeon).", "Together these used 16 vCPU-minutes."]}}